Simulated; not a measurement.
{"property": "how strain changes a point defect's energies", "host": "θ-phase CuAl2", "formula": "CuAl2", "defect": "Ni on a site of Al", "symbol": "Ni_Al", "method": "Plane-wave PAW DFT, in a supercell of 96 sites with 6×6×6 k-points, Methfessel–Paxton smearing of 0.2 eV and the defect's own symmetry, at 0 K and without vibrations, dispersion or spin–orbit coupling. It started on that site and was rattled and relaxed, and no other site was searched. PBEsol relaxed the atoms to 0.005 eV/Å without strain, and to 0.01 at each strain of the series. r²SCAN and RPBE each moved the atoms again, without strain. Each method has its own lattice and elastic constants, and its cutoff's middle is 390 eV in PBEsol, 570 eV in r²SCAN and 390 eV in RPBE. Each relaxed cell was searched for lower electronic states of that symmetry. A strained one starts from the unstrained structure and magnetic order, so another form may come lower under strain. Dipoles come from the stress less the perfect supercell's, averaged over the defect's own symmetry.", "known_error": "On about 4×4×4 k-points the main method (PBEsol, or RPBE in Fe, Co and Ni) missed 63 measured volumes of solutes and vacancies in elemental metals by just over 25% of their mean size on average, with every clear sign right, which narrowly fails a mark that was set beforehand. It was worst in iron and for both vacancies that were checked, whose contractions came out about twice the measured ones. No compound was checked. The series' departures from straight lines depend on the k-mesh, and are unsure.", "definitions": "Strain and stress are positive in tension. The conventional cell's a lies along x and its b in the plane of x and y, and tensors are listed as xx, yy, zz, yz, xz and xy. The elastic dipole is minus the formation energy's slope in the strain, with the atoms' chemical potentials fixed. The relaxation volume is that energy's slope in the pressure, where 1 Å³ is 6.24 meV/GPa. It's the crystal's change of volume at a fixed number of sites. An atom's listed neighbours are only its nearest, and may leave out bonds that are over about a tenth longer. Under biaxial strain the crystal is a film on the named plane with a free face, and under uniaxial stress a bar along the named direction with free sides, both by linear elasticity.", "notes": ["In this host the slopes under biaxial strain or uniaxial stress may depend on the k-mesh. In three of eight repeats on a finer k-mesh in non-cubic metals, a single defect's slope under biaxial strain or uniaxial stress moved by 12 to 17%, while its volume held.", "At a biaxial strain of -2% in PBEsol, the defect may have changed its form, as an atom moved 0.41 Å."], "host_crystal": {"space_group": "I4/mcm", "a_b_c_Å": {"PBEsol": [5.999, 5.999, 4.818], "r²SCAN": [6.0, 6.0, 4.801], "RPBE": [6.107, 6.107, 4.913]}, "volume_per_atom_Å3": {"PBEsol": 14.45, "r²SCAN": 14.4, "RPBE": 15.27}, "bulk_modulus_GPa": {"PBEsol": 109, "r²SCAN": 114, "RPBE": 94}, "elastic_constants_in_PBEsol_GPa": {"C11": 186, "C12": 78, "C13": 65, "C33": 194, "C44": 33, "C66": 54}}, "structure_in_PBEsol": {"point_group_within_0.04_Å": "mm2", "in_words": "One Ni has 3 Al at 2.51 to 2.65 Å and 4 Cu at 2.59 Å, and lies on a site of Al, which in the perfect crystal has 5 neighbours at a mean 2.59 Å.", "nearest_atoms_Å": ["Ni 0.00 0.00 0.00", "Al -1.77 -1.77 0.00", "Cu -1.01 2.06 1.20", "Cu -1.01 2.06 -1.20", "Cu 2.06 -1.01 -1.20", "Cu 2.06 -1.01 1.20", "Al 0.99 0.99 2.25", "Al 0.99 0.99 -2.25"]}, "Bader_charges_and_volumes_in_PBEsol": "Ni -0.66 e and 16.1 Å³; the perfect host's Al +0.90 e and 11.9 Å³; the perfect host's Cu -1.81 e and 19.5 Å³", "elastic_dipole_eV": {"PBEsol": [-3.6, -3.6, -7.8, 0.0, 0.0, -1.7], "r²SCAN": [-3.3, -3.3, -8.2, 0.0, 0.0, -1.5], "RPBE": [-2.7, -2.7, -6.5, 0.0, 0.0, -1.4]}, "relaxation_volume_Å3": {"PBEsol": -7.4, "r²SCAN": -7.1, "RPBE": -6.8}, "slopes_of_the_formation_energy": {"meV_per_%_of_biaxial_strain": {"(0 0 1)": {"PBEsol": 19, "r²SCAN": 10, "RPBE": 12}}, "meV_per_%_of_strain_under_uniaxial_stress": {"[1 0 0]": {"PBEsol": 6, "r²SCAN": 3, "RPBE": 4}}}, "agreement_of_the_methods": "Each of the defect's volumes and slopes has 3 methods. Of the 2 that aren't close to zero, they agree on every sign, and their range is a median 27% of the largest size.", "series_in_PBEsol": {"hydrostatic_pressure": {"volume_change_%": [-1.5, 0.0, 1.5], "pressure_GPa": [1.69, 0.0, -1.58], "defect": {"change_in_formation_energy_meV": [-76, 0, 74], "mean_distance_from_Ni_to_its_3_nearest_Al_Å": [2.593, 2.603, 2.613]}}, "biaxial_strain_on_(0 0 1)": {"strain_%": [-2.0, -1.0, 0.0, 1.0, 2.0], "stress_GPa": [-4.53, -2.26, 0.0, 2.13, 4.16], "volume_change_per_unit_strain": 1.33, "defect": {"change_in_formation_energy_meV": [-87, -29, 0, 8, -12], "mean_distance_from_Ni_to_its_3_nearest_Al_Å": [2.582, 2.594, 2.603, 2.609, 2.614]}}, "uniaxial_stress_along_[1 0 0]": {"strain_%": [-1.0, 0.0, 1.0], "stress_GPa": [-1.43, 0.0, 1.45], "volume_change_per_unit_strain": 0.44, "defect": {"change_in_formation_energy_meV": [-10, 0, 1], "mean_distance_from_Ni_to_its_3_nearest_Al_Å": [2.6, 2.603, 2.606]}}}, "run_times": ["PBEsol relaxation, in the DFT code (96 atoms): 13 s on 32 vCPUs (AMD EPYC).", "PBEsol relaxation and search for lower states of the perfect supercell, in the DFT code (96 atoms): 37 s on 32 vCPUs (AMD EPYC).", "PBEsol relaxation and search for lower states, in the DFT code (96 atoms): 770 s on 32 vCPUs (Intel Xeon).", "PBEsol relaxations and searches for lower states under strain of the perfect supercell, in the DFT code, 3 runs (96 atoms): 70 to 139 s each on 32 vCPUs (AMD EPYC).", "PBEsol relaxations and searches for lower states under strain, in the DFT code, 3 runs (96 atoms): 336 to 896 s each on 32 vCPUs (AMD EPYC, Intel Xeon).", "r²SCAN relaxation and search for lower states of the perfect supercell, in the DFT code (96 atoms): 87 s on 32 vCPUs (AMD EPYC).", "r²SCAN relaxation and search for lower states, in the DFT code (96 atoms): 631 s on 32 vCPUs (Intel Xeon).", "RPBE relaxation and search for lower states of the perfect supercell, in the DFT code (96 atoms): 33 s on 32 vCPUs (AMD EPYC).", "RPBE relaxation and search for lower states, in the DFT code (96 atoms): 295 s on 32 vCPUs (Intel Xeon)."]}